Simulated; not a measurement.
{"material": "amorphous Ge₂₅Te₆₆Se₉", "family": "selector and phase-change alloys", "design": {"base": "Te", "second": "Se", "second_percent": 9, "third": "Ge", "third_percent": 25, "fourth": null, "fourth_percent": 0}, "nominal_atomic_percent": {"Ge": 25.0, "Se": 9.0, "Te": 66.0}, "method": "One cell of this glass, which learned potentials quenched from the melt and DFT then relaxed. One cell's values scatter about the glass's. The melts were cooled under a load, which was chosen to bring six trial glasses near their measured densities. So fast a quench leaves more disorder than a real glass has, and the composition may really crystallise or unmix. VASP then calculated the cells in r²SCAN+rVV10 at one k-point, without spin. A cell counts as relaxed if no force is over 0.15 eV/Å. A learned potential proposes how the ions follow a strain or a field, and directions in which it slides are pinned. That can leave one cell's modulus a fifth too high. The moduli are Voigt's averages, an upper bound. Neighbours are counted within 0.4 Å of the sum of their covalent radii but not across four-membered rings, and their means are over the atoms. The mean bond length averages each kind of bond's median. The formation energy is from the elements' crystals and molecules, whose runs had their own cutoff and k-meshes, with no correction. The electrons' responses are plain r²SCAN's. The spectrum is of independent electrons on a finer mesh, with the empty bands raised by HSE06's shift. Tauc's line is fitted where α is 100,000 to 400,000 per cm. The index is at 1550 nm, from that spectrum alone. The index leaves out the defects' absorption, below the Tauc gap or under 0.25 eV in r²SCAN. A nearly gapless cell's index can be a fifth from the others'.", "check_against_measurements": {"summary": "Against measurements on chalcogenide films and glasses, this method's mean error, and its root-mean-square error in a change, were: density 3% low and 4% (32 cases, and 1 with no value); Young's modulus 14% low and 20% (32 cases); index 7% high and 11% (18 cases); dielectric constant κ 4% high and 24% (8 cases, and 2 with no value); Tauc gap 22% low and 29% (27 cases). Over amorphous materials of all sorts, they were 1% high and 2% for 50 bond lengths, and 1% high and 13% for 53 coordination numbers. Between like materials the Tauc gap did no better than predicting no change. There were too few cases to judge dielectric constant κ. No formation energy or thermal conductivity was compared.", "properties": {"density": {"bar": "met", "least_change_taken_as_resolved": "10%"}, "Young's modulus": {"bar": "missed, with an error in a change of 20%, against a bar of 13% and 44% for predicting no change", "least_change_taken_as_resolved": "22%"}, "refractive index": {"bar": "missed, with an error in a change of 11%, against a bar of 3.5% and 22% for predicting no change", "least_change_taken_as_resolved": "13%"}, "mean bond length": {"bar": "missed, with an error in a change of 2.7% among films, against a bar of 2% and 22% for predicting no change", "least_change_taken_as_resolved": "4%"}, "mean coordination number": {"bar": "missed, with an error in a change of 13% (15% among films), against a bar of 10% and 69% for predicting no change", "least_change_taken_as_resolved": "17%"}}, "failed": {"Tauc gap, between like materials": "an error in a change of 29%, against a bar of 9% and 24% for predicting no change"}}, "atoms_in_the_cell": {"Ge": 25, "Se": 9, "Te": 66}, "density_g_per_cm3": 5.329, "youngs_modulus_gpa": 21.423, "mean_coordination": 2.68, "mean_bond_length_angstrom": 2.683, "formation_energy_ev_per_atom": 0.051, "static_dielectric_constant": 29.784, "refractive_index": 4.359, "tauc_gap_ev": 0.724, "bulk_modulus_gpa": 16.23, "shear_modulus_gpa": 8.368, "electronic_dielectric_constant": 16.811, "hse06_gap_between_levels_at_gamma_ev": 0.855, "failures": [], "structure_from_the_learned_potential": {"cubic_cell_side_angstrom": 14.992, "positions_angstrom": {"Ge": [[6.346, 0.459, 5.553], [4.817, 7.221, 7.094], [0.533, 13.333, 6.898], [0.689, 14.592, 3.353], [10.325, 0.13, 10.075], [9.281, 7.777, 4.741], [8.718, 11.708, 4.587], [7.916, 1.882, 2.656], [10.051, 1.121, 1.643], [2.772, 5.132, 5.144], [10.931, 1.694, 5.686], [8.423, 0.033, 13.452], [3.855, 3.83, 9.911], [5.021, 0.519, 11.824], [11.495, 3.595, 9.189], [8.625, 10.308, 6.755], [11.043, 2.501, 12.984], [12.847, 5.307, 6.236], [11.395, 8.982, 5.439], [1.542, 11.086, 4.207], [2.558, 13.347, 13.718], [0.739, 2.352, 0.621], [3.161, 3.451, 13.265], [6.604, 5.493, 2.894], [4.451, 9.054, 2.594]], "Se": [[14.563, 14.958, 5.428], [8.648, 2.35, 13.015], [14.311, 0.953, 1.938], [5.752, 9.02, 4.565], [0.594, 12.375, 2.418], [9.75, 14.207, 0.229], [6.669, 3.536, 1.458], [11.076, 5.539, 7.828], [5.158, 2.997, 11.97]], "Te": [[1.892, 8.771, 3.069], [12.501, 11.433, 0.104], [11.075, 10.961, 12.87], [8.747, 13.436, 11.381], [9.215, 2.319, 9.165], [2.693, 14.597, 11.323], [5.705, 5.67, 9.25], [9.587, 7.881, 10.684], [8.635, 5.569, 11.825], [12.153, 0.413, 11.859], [13.454, 2.217, 8.179], [14.588, 13.87, 9.282], [2.363, 2.764, 6.326], [3.25, 1.804, 0.356], [10.299, 7.439, 14.798], [14.479, 7.991, 14.614], [11.006, 9.848, 7.862], [8.869, 13.772, 6.915], [7.911, 7.734, 6.957], [5.044, 11.34, 1.358], [6.105, 10.895, 12.196], [2.246, 9.503, 14.536], [11.855, 8.152, 12.359], [12.082, 4.519, 11.616], [3.21, 6.067, 13.201], [12.65, 6.036, 0.601], [4.316, 1.995, 4.306], [13.88, 11.076, 9.619], [0.606, 4.233, 3.879], [4.796, 9.622, 8.627], [5.93, 14.717, 14.131], [7.228, 11.92, 8.228], [0.582, 4.923, 1.224], [14.748, 13.093, 13.362], [3.253, 14.707, 2.978], [6.573, 6.534, 13.372], [1.293, 7.931, 10.43], [14.633, 1.808, 13.356], [12.215, 3.687, 4.284], [13.611, 7.938, 9.67], [5.626, 8.071, 11.027], [7.09, 10.501, 14.739], [2.071, 6.939, 6.838], [11.381, 11.327, 4.225], [2.071, 10.097, 8.695], [13.537, 7.576, 5.087], [5.449, 4.85, 5.233], [11.227, 14.929, 3.603], [8.207, 2.505, 5.184], [11.629, 2.9, 0.526], [6.487, 0.217, 9.723], [3.097, 10.97, 12.324], [3.115, 13.651, 7.061], [1.244, 3.101, 11.438], [14.795, 10.929, 6.137], [14.945, 4.58, 7.748], [9.248, 5.601, 3.365], [0.38, 5.831, 12.861], [3.87, 11.599, 5.338], [4.676, 1.855, 8.292], [11.405, 13.752, 8.153], [10.884, 9.483, 1.797], [4.863, 6.804, 1.371], [0.109, 10.598, 12.164], [6.776, 14.569, 2.983], [8.046, 9.368, 3.04]]}}, "structure_relaxed_by_dft": {"cubic_cell_side_angstrom": 15.054, "positions_angstrom": {"Ge": [[6.243, 0.47, 5.522], [4.799, 7.471, 7.184], [0.495, 13.413, 6.914], [0.745, 14.761, 3.429], [10.443, 0.112, 10.053], [9.243, 7.759, 4.743], [8.815, 11.683, 4.544], [7.934, 1.804, 2.697], [10.033, 0.994, 1.59], [2.811, 5.27, 5.318], [10.93, 1.52, 5.699], [8.465, 15.005, 13.402], [3.956, 3.932, 9.914], [5.138, 0.58, 11.698], [11.603, 3.632, 9.283], [8.688, 10.32, 6.748], [11.073, 2.475, 13.01], [12.981, 5.246, 6.309], [11.399, 8.896, 5.452], [1.516, 11.201, 4.223], [2.689, 13.601, 13.583], [0.858, 2.425, 0.613], [3.404, 3.605, 13.293], [6.563, 5.424, 2.977], [4.403, 8.98, 2.626]], "Se": [[14.607, 0.031, 5.481], [8.679, 2.289, 13.082], [14.475, 1.106, 2.003], [5.735, 8.893, 4.596], [0.647, 12.553, 2.446], [9.658, 14.127, 0.2], [6.747, 3.519, 1.499], [11.283, 5.624, 7.954], [5.342, 3.048, 11.89]], "Te": [[1.843, 8.812, 3.169], [12.151, 11.079, 0.233], [11.026, 10.701, 12.846], [8.746, 13.525, 11.243], [9.318, 2.33, 9.2], [2.813, 14.751, 11.157], [5.741, 5.833, 9.181], [9.583, 7.748, 10.533], [8.487, 5.527, 11.751], [12.221, 0.39, 11.908], [13.597, 2.263, 8.352], [14.678, 13.964, 9.332], [2.211, 2.91, 6.435], [3.394, 1.944, 0.373], [10.164, 7.158, 14.708], [14.325, 7.909, 14.648], [11.071, 9.906, 7.849], [9.006, 13.779, 6.849], [7.929, 7.763, 6.995], [5.035, 11.266, 1.387], [6.014, 11.074, 12.202], [1.854, 9.987, 15.017], [11.886, 7.976, 12.314], [12.224, 4.481, 11.728], [3.643, 6.228, 12.982], [12.65, 5.825, 0.494], [4.273, 2.138, 4.358], [14.112, 11.131, 9.75], [0.933, 4.27, 3.771], [4.828, 9.809, 8.744], [5.966, 14.738, 14.012], [7.203, 11.963, 8.111], [0.586, 5.025, 1.083], [14.992, 13.636, 13.424], [3.312, 14.884, 3.025], [6.556, 6.384, 13.574], [1.303, 7.993, 10.753], [14.828, 1.858, 13.389], [12.307, 3.569, 4.462], [13.731, 8.048, 9.826], [5.737, 8.389, 10.988], [7.036, 10.551, 14.743], [2.043, 7.059, 7.012], [11.463, 11.143, 4.1], [1.812, 10.526, 9.254], [13.546, 7.498, 5.05], [5.502, 4.921, 5.38], [11.318, 14.936, 3.527], [8.253, 2.414, 5.236], [11.689, 2.698, 0.485], [6.599, 0.306, 9.57], [2.832, 11.003, 12.494], [3.091, 13.756, 6.993], [1.464, 3.218, 11.487], [14.838, 11.015, 6.135], [0.055, 4.641, 7.916], [9.179, 5.594, 3.326], [0.514, 5.872, 12.832], [3.831, 11.604, 5.406], [4.676, 1.924, 8.264], [11.532, 13.748, 8.151], [10.811, 9.096, 1.721], [4.804, 6.7, 1.432], [15.046, 10.85, 12.928], [6.738, 14.57, 2.968], [7.943, 9.352, 3.042]]}}, "run_times": ["melt and quench on a learned NEP in LAMMPS, and an anneal on PET-MAD-S 1.6, 6 runs (100 atoms): 846 to 1,063 s each on 4 vCPUs (AMD EPYC).", "r²SCAN+rVV10 relaxation in VASP, 6 runs (100 atoms): 739 to 3,004 s each on 16 vCPUs (AMD EPYC).", "r²SCAN response to a field in VASP, 3 runs (100 atoms): 1,398 to 4,991 s each on 16 vCPUs (AMD EPYC, Intel Xeon).", "r²SCAN+rVV10 force constants in VASP, 3 runs (100 atoms): 581 to 1,120 s each on 16 vCPUs (AMD EPYC, Intel Xeon).", "r²SCAN+rVV10 elastic constants in VASP, 6 runs (100 atoms): 825 to 1,667 s each on 16 vCPUs (AMD EPYC, Intel Xeon).", "HSE06 levels in VASP, 4 runs (100 atoms): 206 to 253 s each on 16 vCPUs (AMD EPYC, Intel Xeon).", "r²SCAN optical spectrum in VASP, 4 runs (100 atoms): 534 to 1,012 s each on 16 vCPUs (AMD EPYC).", "r²SCAN response to a field in VASP, with no result: 74 s on 16 vCPUs (Intel Xeon)."]}